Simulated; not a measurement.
{"formula": "Sc8RhAg2", "space_group": "C2/m", "property": "orbital make-up of the electronic states", "method": {"name": "r²SCAN, with Löwdin's projections of the states", "program": "our DFT code", "known_error": "In our tests on 61 crystals, our DFT code and VASP agreed within 0.05 eV on a centre and 1 point on a share nine times in ten, but another choice of orbitals often changes a share by 10 to 60% of itself, and typically moves a centre by 0.1 eV, or by 0.3 for an early metal's d and 0.7 for a metal's p."}, "notes": ["Our DFT code projects the states on free atoms' orbitals, made orthogonal by Löwdin's method, and our own script averages over energy, so counts and shares are approximate.", "A shell's centre is the mean energy of the middle 80% of its filled states, over all its element's atoms, and its marks are the means around their 10% and 90% points. Its count includes its share of the bonds, so a formally empty shell has one too.", "Energies are from the Fermi level, and states are counted down to −12 eV, or −17 for Sc 3d. A shell may have gaps between its marks, so its centre is a mean and needn't be a level. Weight in a distant band can pull a mark far out, and the centre too.", "Densities of states are of both spins, and are converged to about 5%, except beside narrow peaks and in dips. Those at the Fermi level are averaged over about 0.1 eV, so beside a steep edge they take in its tail.", "The rest of the states lies in shells that aren't named, such as most elements' outer s, or in no orbital, as between the atoms. Most metals' empty p shells aren't projected on, so their neighbours' counts and shares take in part of that weight.", "The d shell of Sc is wide enough to take in part of the neighbours' states, so its weight in the filled states and at the Fermi level can be too high."], "caution": "The crystal's structure or ground state is in some doubt; see the notes after the results.", "values": {"filled_shells": {"Sc 3d": {"electrons_per_atom": 1.9, "centre_eV": -1.32, "lower_mark_eV": -3.8, "upper_mark_eV": -0.3}, "Rh 4d": {"electrons_per_atom": 8.4, "centre_eV": -3.08, "lower_mark_eV": -3.3, "upper_mark_eV": -2.5}, "Ag 4d": {"electrons_per_atom": 9.7, "centre_eV": -5.5, "lower_mark_eV": -5.6, "upper_mark_eV": -5.3}}, "states_at_the_fermi_level_per_eV_per_atom": 0.48, "mean_states_per_eV_per_atom_in_ranges_from_the_fermi_level": {"−1.5 to 0 eV": 0.79, "−0.3 to 0 eV": 0.63, "0 to 0.3 eV": 0.64, "0 to 1.5 eV": 1.41}, "shares_at_the_fermi_level_percent": {"Sc 3d": 77, "Rh 4d": 3, "Ag 4d": 1, "the rest": 19}, "states_at_the_fermi_level_per_eV_per_atom_of_its_element": {"Sc 3d": 0.51, "Rh 4d": 0.15, "Ag 4d": 0.039}}, "structure": {"cell": {"a": 16, "b": 4.884, "c": 6.411, "beta": 109.18}, "sites": [["Sc", "4i", 0.0931, 0, 0.4358], ["Sc", "4i", 0.1609, 0, 0.9628], ["Sc", "4i", 0.3051, 0, 0.7078], ["Sc", "4i", 0.4746, 0, 0.2143], ["Rh", "2a", 0, 0, 0], ["Ag", "4i", 0.3174, 0, 0.2971]], "relaxed_in": "r²SCAN", "starting_structure": "a calculated one from the Alexandria database"}, "ground_state": {"method": "r²SCAN", "program": "our DFT code", "energy_above_hull_meV_per_atom": 16, "magnetic_order": "ferromagnetic", "kind_of_order_is_decided_in_this_method": false}, "notes_on_the_results": {"notes": ["Within 1.5 eV of the Fermi level the density of states, per eV and atom and averaged over about 0.1 eV, is highest (2.07) at +1.05 eV. Within 1.5 eV of the Fermi level it is lowest (0.42) at the lower end of that range.", "The remaining notes are on the crystal's structure and ground state.", "The magnetic order is undecided, since the lowest states are too close to rank with confidence. DFT often gives a metal weak moments that the real one lacks, so this one's may not be real."]}, "run_times": {"this_property": ["Our DFT code, r²SCAN single point with density of states (11 atoms, 384 k-points, 2,156-point k-mesh for the density of states, spin-polarised): 2.4 min on 16 vCPUs (AMD EPYC)."]}}